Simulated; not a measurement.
{"formula": "Fr4CrPo4", "space_group": "I-42m", "property": "orbital make-up of the electronic states", "method": {"name": "r²SCAN+rVV10, with Löwdin's projections of the states", "program": "our DFT code", "known_error": "In our tests on 61 crystals, our DFT code and VASP agreed within 0.05 eV on a centre and 1 point on a share nine times in ten, but another choice of orbitals often changes a share by 10 to 60% of itself, and typically moves a centre by 0.1 eV, or by 0.3 for an early metal's d and 0.7 for a metal's p."}, "notes": ["Our DFT code projects the states on free atoms' orbitals, made orthogonal by Löwdin's method, and our own script averages over energy, so counts and shares are approximate.", "A shell's centre is the mean energy of the middle 80% of its filled states, over all its element's atoms, and its marks are the means around their 10% and 90% points. Its count includes its share of the bonds, so a formally empty shell has one too.", "Energies are from the valence-band top, and states are counted down to −17 eV. A shell may have gaps between its marks, so its centre is a mean and needn't be a level. Weight in a distant band can pull a mark far out, and the centre too.", "The shares of the highest filled and the lowest empty state are means over any states that are degenerate with them. Those within 0.3 eV can differ, since a flatter band nearby can outweigh that state.", "The rest of the states lies in shells that aren't named, such as most elements' outer s, or in no orbital, as between the atoms. Most metals' empty p shells aren't projected on, so their neighbours' counts and shares take in part of that weight.", "These states are calculated without spin–orbit coupling, which would split Po 6p, and could mix or swap the make-up of the band edges.", "The remaining notes are on the crystal's structure and ground state.", "Nearly all the compounds of Fr and Po from which the hull is built are copies of like elements' compounds, so a missing competing phase is likelier than usual.", "r²SCAN puts the magnetic metals Cr, Fe and Co too low in energy beside many of their compounds, so one that has been made can seem unstable, most of all where that element is among its competing phases.", "The ground state's band edges weren't searched for again with spin–orbit coupling, so its gap with that may be too wide. The ground state's two gaps alone don't show whether spin–orbit coupling has inverted the bands.", "Without spin–orbit coupling, the gap in r²SCAN+rVV10 of a compound of Pb, Bi or Po can be far wider than the real one, as it is in PbTe and Bi₂Te₃.", "With spin–orbit coupling a gap in r²SCAN+rVV10 is usually too narrow, unless the bands are inverted, so it needn't be nearer the real one than the gap without.", "r²SCAN+rVV10 can choose the wrong magnetic order, or give one to a crystal that really has none."], "structure": {"cell": {"a": 7.784, "c": 15.585}, "sites": [["Fr", "8i", 0.1952, 0.1952, 0.3575], ["Cr", "2a", 0, 0, 0], ["Po", "8i", 0.1947, 0.1947, 0.1007]], "relaxed_in": "r²SCAN+rVV10", "starting_structure": "a guess, made by putting other elements into another crystal's structure, with its cell estimated from like compounds, by learned potentials and a fit to DFT's volumes"}, "values": {"filled_shells": {"Cr 3d": {"electrons_per_atom": 4.8, "centre_eV": -1.78, "lower_mark_eV": -2.3, "upper_mark_eV": -0.5}, "Po 6p": {"electrons_per_atom": 4.9, "centre_eV": -1.01, "lower_mark_eV": -2.3, "upper_mark_eV": -0.1}}, "shares_within_0.3_eV_of_the_valence_band_top_percent": {"Po 6p": 87, "Cr 3d": 7, "the rest": 5}, "shares_within_0.3_eV_of_the_conduction_band_bottom_percent": {"Po 6p": 55, "Cr 3d": 33, "the rest": 12}, "shares_of_the_highest_filled_state_percent": {"Po 6p": 96, "the rest": 4}, "shares_of_the_lowest_empty_state_percent": {"Po 6p": 46, "Cr 3d": 35, "the rest": 20}}, "ground_state": {"method": "r²SCAN+rVV10", "program": "our DFT code", "energy_above_hull_meV_per_atom": 85, "magnetic_order": "antiferromagnetic"}, "run_times": {"this_property": ["Our DFT code, r²SCAN+rVV10 single point with density of states (18 atoms, 48 k-points, 245-point k-mesh for the density of states, spin-polarised): 12 min on 16 vCPUs (Intel Xeon)."]}}